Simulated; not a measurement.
{"formula": "La2MnRhO6", "space_group": "C2/m", "property": "effective masses", "method": {"name": "r²SCAN+U without spin–orbit coupling or phonons, as the bare bands' conductivity masses, averaged over each edge's carriers at 300 K", "program": "The DFT code and BoltzTraP2 26.3.1", "known_error": "We have no test on magnets, whose masses depend strongly on the functional and the U."}, "notes": ["A carrier's mass is the harmonic mean over directions.", "The distance to the next band is the least at one k-point, among the states within 0.1 eV of the edge.", "The moments are held in their order, which a real crystal may have lost at 300 K. Another order, even of nearly the same energy, can halve or double a heavy mass.", "Values are capped at 50 mₑ. A heavier mass is only rough, and the interpolation's noise can make it far too light.", "These masses can depend strongly on the U, and with the same U two codes differed by a quarter in one of our tests. Real carriers in such a crystal may hop as small polarons, which are left out.", "The remaining notes are on the crystal's structure and ground state.", "In our tests on oxides, the gap in r²SCAN with a U missed measured ones by 0.5 eV on average, and was about as often too wide as too narrow.", "r²SCAN+U can choose the wrong magnetic order, or give one to a crystal that really has none."], "caution": "Some of these results are doubtful; see the notes after them.", "structure": {"cell": {"a": 9.762, "b": 5.416, "c": 5.552, "beta": 122.83}, "sites": [["La", "4i", 0.2519, 0, 0.761], ["Mn", "2a", 0, 0, 0], ["Rh", "2d", 0, 0.5, 0.5], ["O", "4i", 0.2546, 0, 0.3406], ["O", "8j", 0.053, 0.2471, 0.8118]], "relaxed_in": "r²SCAN+U (U = 1.7 eV on Mn)", "starting_structure": "a calculated one from the Alexandria database"}, "values": {"electron_mass_mₑ": 1.5, "electron_masses_by_direction_mₑ": {"along c": 0.73, "along b": 1.6, "normal to the bc plane": "over 50"}, "electron_density_of_states_mass_mₑ": 3.3, "effective_density_of_conduction_states_at_300_K_per_cm3": 1.5e+20, "distance_to_the_next_conduction_band_of_its_spin_eV": 1.12, "hole_mass_mₑ": 1.8, "hole_masses_by_direction_mₑ": {"normal to the bc plane": 0.77, "along c": 4.2, "along b": 6.4}, "hole_density_of_states_mass_mₑ": 2.6, "effective_density_of_valence_states_at_300_K_per_cm3": 1.1e+20, "distance_to_the_next_valence_band_of_its_spin_eV": 0.23}, "ground_state": {"method": "r²SCAN+U", "program": "dft", "energy_above_hull_meV_per_atom": 20, "magnetic_order": "antiferromagnetic"}, "notes_on_the_results": {"notes": ["Electrons: 0.73 mₑ along c, 1.59 along b and 19000 normal to the bc plane, with a harmonic mean of 1.50. Their density-of-states mass, with all bands and valleys, is 3.34 mₑ. At the edge's own wavevector, the next band of its spin lies 1.15 eV higher. Among the states within 0.1 eV of the edge, that vertical distance falls to about 1.12 eV.", "The gap of these bands, 0.42 eV, is well under HSE06's, 1.67, but HSE06 can overstate the gaps of such compounds, so either may be the nearer.", "The real crystal may be a metal, without these band edges.", "The magnetic cell is twice as large as the crystal's primitive cell. That folds the bands, so the next band can be the same one, brought from another wavevector.", "The remaining notes are on the crystal's structure and ground state.", "Another structure of this formula, one from the Materials Project in space group P2_1/c, lies 6 meV per atom below the crystal."]}, "run_times": {"this_property": ["r²SCAN+U single point with band energies, 6 runs (20 atoms, 150 k-points, spin-polarised): from 10 s (bands at 1 k-point) to 51 s (bands at 320 k-points) on 16 vCPUs (AMD EPYC), summing to 3.5 min.", "BoltzTraP2, band interpolation and Boltzmann transport (20 atoms, 12 bands, 573 irreducible k-points): 11 s on 4 vCPUs (AMD EPYC).", "Together these used 57 vCPU-minutes."]}}